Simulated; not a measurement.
{"formula": "Ni6RuGa", "space_group": "Fmmm", "property": "Bader charges", "method": {"name": "r²SCAN, with Bader's analysis of the density", "program": "our DFT code", "known_error": "In our tests on over 100 crystals, our DFT code's and VASP's mean charges of an element differed by 0.01 e in the median, and by about 0.3 e at most, in perchlorates, where our DFT code's match a calculation with all the electrons."}, "notes": ["A Bader charge is not an oxidation state: in a salt it's usually smaller, and in an alloy it also counts how the atoms share the space.", "Our own script averages the atoms' charges, and gives any maximum of the density on a bond between two like atoms of a non-metal or metalloid to those atoms.", "Electrons between the atoms, as in an electride, count as an atom's unless the density has a maximum there.", "The remaining notes are on the crystal's structure and ground state.", "r²SCAN can give a metal moments that are too large, or that the real one lacks, and can choose the wrong order."], "caution": "The crystal's structure or ground state is in some doubt; see the notes after the results.", "values": {"mean_charges_e": {"Ni": -0.04, "Ru": -0.22, "Ga": 0.45}, "mean_basin_volumes_Å3": {"Ni": 10.8, "Ru": 14.6, "Ga": 11.0}}, "structure": {"cell": {"a": 5.036, "b": 7.127, "c": 10.1}, "sites": [["Ni", "8i", 0, 0, 0.2501], ["Ni", "16j", 0.25, 0.25, 0.1307], ["Ru", "4a", 0, 0, 0], ["Ga", "4b", 0, 0, 0.5]], "relaxed_in": "r²SCAN", "starting_structure": "a calculated one from the Alexandria database"}, "ground_state": {"method": "r²SCAN", "program": "our DFT code", "energy_above_hull_meV_per_atom": 83, "magnetic_order": "ferromagnetic"}, "notes_on_the_results": {"notes": ["The remaining notes are on the crystal's structure and ground state.", "The ground state leaves out spin–orbit coupling, which is strong on Ru, and can change or remove the moments, and with them the order and any gap."]}, "run_times": {"this_property": ["Our DFT code, r²SCAN single point with Bader charges (8 atoms, 1,152 k-points, spin-polarised): 54 s on 16 vCPUs (AMD EPYC)."]}}